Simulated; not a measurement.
{"conductor": "Al (fcc)", "space_group": "Fm-3m (225)", "shape": "a free-standing wire along [100]", "atoms_in_the_bare_cut's_repeat": "Al109", "nominal_diameter_nm_at_r²SCAN's_lattice": 2.35, "series": ["The wires of Al (fcc) along [100]"], "about": "The ballistic conductance counts the channels that are open along the current, with the atoms at rest. It's the most that this perfect periodic structure could pass, with ideal contacts, and isn't a resistivity: a real line conducts far less once it's longer than a mean free path, and roughness can scatter its surface's states most.", "method": "Plane-wave PAW DFT in VASP, in r²SCAN, PBEsol and RPBE, at 450 eV, with the datasets Al, about 11 Å of vacuum and no dipole correction. The structure is r²SCAN's, and in PBEsol and RPBE it's scaled evenly to that method's own bulk volume, without being relaxed again. The self-consistent run, which gives the work function, has a Gaussian smearing of 0.06 eV, and k-points that span 60 Å or more. In its fixed potential we took the bands and their slopes at 48 k-points in r²SCAN, on a mesh that is 3 times as fine near the Fermi level. Our own script then continued each level linearly across its cell of that mesh, found the chemical potential at 300 K, and averaged the number of open channels over the electrons' energies. The bulk's values are calculated likewise, along the same direction. The nominal diameter and cross-section are those of a cylinder that holds the conductor's atoms at the bulk's mean volume for an atom. The excess energy is at 0 K, over as much of the bulk crystal as its atoms make. 1 fΩ m² is 10⁻¹⁵ Ω m², and one quantum is 77.5 µS.", "structure_found_by": "Of the round cuts of about this diameter through the crystal, we took the one that breaks the fewest bonds for its girth, by a count of bonds and not by DFT. It keeps r²SCAN's bulk lattice along its axis, in the shortest repeat. PBEsol relaxed all its atoms, both as cut and from a shaken start with no symmetry. The shaken one ended no lower, to within 25 meV, so r²SCAN then relaxed the other. Longer repeats and other packings weren't searched, so it needn't be the lowest form, and a real wire might reconstruct or break up. r²SCAN's relaxation has 0.1 eV of smearing, and k-points that span 40 Å or more. With those it also tried a start with parallel moments and one with mixed signs. No moment of 0.1 μB stayed that lowers the cell by 3 meV, so the final runs start with no spin.", "tests": "Our sums gave free electrons' exact conductance within 1% in one, two and three dimensions, but they can miscount at a node or a small gap, usually upwards, unless the mesh there is very fine. Several metals' bulk conductances are within about 1% of those that a second code, our DFT code, gave by another method, and CoSi's and CuAl2's within 3%. A finer mesh moved most tested bulks' by at most about 1%. In six wires, of Cu, Ru, Mo, NiAl, CoSi and NbAs, a cutoff of 600 eV, 5 Å more vacuum or denser k-points in the self-consistent run moved r²SCAN's conductance by at most 1.3%, its excess energy by 0.2% and its work function by 0.09 eV (2%). Two other settings matter more. ", "lab_check": "The conductance hasn't been checked against measurements. The work functions missed our check, on 24 clean faces of ten elements, in films of 1.5 nm or more, against Derry, Kern and Worth's recommended values (as arXiv:1902.07811 quotes them). On average r²SCAN's were 0.28 eV (5.9%) off, PBEsol's 0.20 eV (4.2%) and RPBE's 0.41 eV (8.7%), mostly too low, where our mark was 5%. Their changes between faces were 38 to 43% off, against a mark of 35%, though about 89% had the right sign.", "results": {"r²SCAN": {"ballistic_conductance_along": {"[100]": {"in_quanta_of_2e2_over_h": 56.3, "per_area_of_the_cross_section_per_fOhm_m2": 1.01, "the_bulk's_per_fOhm_m2": 1.48, "over_the_bulk's": 0.681, "quanta_with_the_chemical_potential_shifted_by_eV": {"-0.2": 64.6, "-0.1": 59.0, "+0.1": 57.7, "+0.2": 55.3}, "conductivity_over_the_bulk's_if_all_states_had_one_lifetime": 0.498}}, "density_of_states_at_the_chemical_potential_per_eV_and_atom_of_the_conductor": 0.392, "the_bulk's_density_of_states": 0.375, "work_function_eV": 4.28, "excess_energy_eV_per_atom": 0.199, "excess_energy_per_nominal_surface_J_m2": 1.18}, "PBEsol": {"lengths_scaled_by": 1.0072, "ballistic_conductance_along": {"[100]": {"in_quanta_of_2e2_over_h": 60.4, "per_area_of_the_cross_section_per_fOhm_m2": 1.06, "the_bulk's_per_fOhm_m2": 1.55, "over_the_bulk's": 0.688, "quanta_with_the_chemical_potential_shifted_by_eV": {"-0.2": 65.7, "-0.1": 61.6, "+0.1": 62.4, "+0.2": 59.1}, "conductivity_over_the_bulk's_if_all_states_had_one_lifetime": 0.51}}, "density_of_states_at_the_chemical_potential_per_eV_and_atom_of_the_conductor": 0.445, "the_bulk's_density_of_states": 0.405, "work_function_eV": 4.24, "excess_energy_eV_per_atom": 0.204, "excess_energy_per_nominal_surface_J_m2": 1.19}, "RPBE": {"lengths_scaled_by": 1.0187, "ballistic_conductance_along": {"[100]": {"in_quanta_of_2e2_over_h": 59.9, "per_area_of_the_cross_section_per_fOhm_m2": 1.03, "the_bulk's_per_fOhm_m2": 1.53, "over_the_bulk's": 0.675, "quanta_with_the_chemical_potential_shifted_by_eV": {"-0.2": 65.5, "-0.1": 61.7, "+0.1": 62.8, "+0.2": 59.7}, "conductivity_over_the_bulk's_if_all_states_had_one_lifetime": 0.499}}, "density_of_states_at_the_chemical_potential_per_eV_and_atom_of_the_conductor": 0.45, "the_bulk's_density_of_states": 0.411, "work_function_eV": 4.14, "excess_energy_eV_per_atom": 0.165, "excess_energy_per_nominal_surface_J_m2": 0.94}}, "agreement_on_the_conductance_per_area": {"[100]": {"range_across_methods_as_percent_of_their_mean": 6, "it_is": "below the bulk's in every method"}}, "inside_the_wire": {"about": "In r²SCAN. The shares of the conductance along [100] weigh each state by its projections on the atoms' spheres, which favour d orbitals.", "a_bond_joins_atoms_of_the_ideal_cut_within_A": 3.38, "percent_of_the_bulk's_bonds_lost": 12, "mean_change_in_a_bond's_length_percent": -0.2, "widest_distance_across_between_nuclei_A": 23.0, "percent_of_atoms_that_lost_a_bond": 37, "percent_of_the_conductance_on_those": 41}, "structure_in_r²SCAN": {"repeat_A": [[3.9884, 0.0, 0.0]], "currents'_directions": {"[100]": [1.0, 0.0, 0.0]}, "atoms_A": [["Al", 0.0, 8.575, 14.852], ["Al", 1.994, 9.976, 13.451], ["Al", 1.994, 9.976, 16.253], ["Al", 1.994, 7.174, 13.451], ["Al", 1.994, 7.174, 16.253], ["Al", 0.0, 11.367, 14.852], ["Al", 0.0, 8.575, 12.06], ["Al", 0.0, 8.575, 17.645], ["Al", 0.0, 5.783, 14.852], ["Al", 0.0, 11.381, 12.046], ["Al", 0.0, 11.381, 17.658], ["Al", 0.0, 5.769, 12.046], ["Al", 0.0, 5.769, 17.658], ["Al", 1.994, 12.768, 13.441], ["Al", 1.994, 9.987, 10.66], ["Al", 1.994, 12.768, 16.264], ["Al", 1.994, 7.163, 10.66], ["Al", 1.994, 9.987, 19.045], ["Al", 1.994, 4.382, 13.441], ["Al", 1.994, 7.163, 19.045], ["Al", 1.994, 4.382, 16.264], ["Al", 0.0, 14.16, 14.852], ["Al", 0.0, 8.575, 9.268], ["Al", 0.0, 8.575, 20.437], ["Al", 0.0, 2.99, 14.852], ["Al", 1.994, 12.81, 10.618], ["Al", 1.994, 12.81, 19.086], ["Al", 1.994, 4.34, 10.618], ["Al", 1.994, 4.34, 19.086], ["Al", 0.0, 14.187, 17.699], ["Al", 0.0, 5.728, 9.241], ["Al", 0.0, 11.422, 20.464], ["Al", 0.0, 2.963, 12.005], ["Al", 0.0, 14.187, 12.005], ["Al", 0.0, 11.422, 9.241], ["Al", 0.0, 5.728, 20.464], ["Al", 0.0, 2.963, 17.699], ["Al", 1.994, 15.563, 13.422], ["Al", 1.994, 10.006, 7.865], ["Al", 1.994, 15.563, 16.283], ["Al", 1.994, 7.144, 7.865], ["Al", 1.994, 10.006, 21.84], ["Al", 1.994, 1.587, 13.422], ["Al", 1.994, 7.144, 21.84], ["Al", 1.994, 1.587, 16.283], ["Al", 0.0, 14.25, 9.177], ["Al", 0.0, 14.25, 20.528], ["Al", 0.0, 2.9, 9.177], ["Al", 0.0, 2.9, 20.528], ["Al", 1.994, 15.632, 10.578], ["Al", 1.994, 12.849, 7.795], ["Al", 1.994, 15.632, 19.127], ["Al", 1.994, 4.301, 7.795], ["Al", 1.994, 12.849, 21.909], ["Al", 1.994, 1.518, 10.578], ["Al", 1.994, 4.301, 21.909], ["Al", 1.994, 1.518, 19.127], ["Al", 0.0, 16.915, 14.852], ["Al", 0.0, 8.575, 6.513], ["Al", 0.0, 8.575, 23.191], ["Al", 0.0, 0.235, 14.852], ["Al", 0.0, 11.43, 6.459], ["Al", 0.0, 16.969, 17.708], ["Al", 0.0, 5.72, 6.459], ["Al", 0.0, 11.43, 23.246], ["Al", 0.0, 0.181, 11.997], ["Al", 0.0, 5.72, 23.246], ["Al", 0.0, 16.969, 11.997], ["Al", 0.0, 0.181, 17.708], ["Al", 1.994, 18.332, 16.244], ["Al", 1.994, 7.184, 5.096], ["Al", 1.994, 9.966, 24.608], ["Al", 1.994, -1.182, 13.461], ["Al", 1.994, 15.687, 7.74], ["Al", 1.994, 18.332, 13.461], ["Al", 1.994, 9.967, 5.096], ["Al", 1.994, 15.687, 21.965], ["Al", 1.994, 7.183, 24.608], ["Al", 1.994, -1.182, 16.244], ["Al", 1.994, 1.463, 7.74], ["Al", 1.994, 1.463, 21.965], ["Al", 0.0, 14.257, 6.334], ["Al", 0.0, 2.893, 6.334], ["Al", 0.0, 14.257, 23.37], ["Al", 0.0, 2.893, 23.37], ["Al", 0.0, 17.093, 9.17], ["Al", 0.0, 17.093, 20.535], ["Al", 0.0, 0.057, 9.17], ["Al", 0.0, 0.057, 20.535], ["Al", 1.994, 12.783, 4.933], ["Al", 1.994, 18.494, 19.061], ["Al", 1.994, 4.367, 4.933], ["Al", 1.994, 12.783, 24.772], ["Al", 1.994, -1.344, 10.644], ["Al", 1.994, 4.367, 24.772], ["Al", 1.994, -1.345, 19.061], ["Al", 1.994, 18.495, 10.644], ["Al", 0.0, 19.669, 14.852], ["Al", 0.0, 8.575, 3.758], ["Al", 0.0, 8.575, 25.946], ["Al", 0.0, -2.519, 14.852], ["Al", 0.0, 19.719, 17.591], ["Al", 0.0, 5.837, 3.709], ["Al", 0.0, 11.313, 25.996], ["Al", 0.0, -2.569, 12.114], ["Al", 0.0, 19.719, 12.114], ["Al", 0.0, 11.313, 3.709], ["Al", 0.0, 5.837, 25.996], ["Al", 0.0, -2.569, 17.591]]}, "run_times": ["r²SCAN relaxation of a bulk crystal, in VASP, 2 runs (1 atoms): 12 to 28 s each on 16 vCPUs (AMD EPYC).", "r²SCAN bands of a bulk crystal, in VASP (1 atoms): 173 s on 16 vCPUs (AMD EPYC).", "PBEsol relaxation of a bulk crystal, in VASP, 2 runs (1 atoms): 6 to 7 s each on 16 vCPUs (AMD EPYC).", "PBEsol bands of a bulk crystal, in VASP (1 atoms): 65 s on 16 vCPUs (AMD EPYC).", "RPBE relaxation of a bulk crystal, in VASP, 2 runs (1 atoms): 6 to 8 s each on 16 vCPUs (AMD EPYC).", "RPBE bands of a bulk crystal, in VASP (1 atoms): 56 s on 16 vCPUs (AMD EPYC).", "PBEsol relaxation of a wire, in VASP, 2 runs (109 atoms): 3,200 to 4,079 s each on 32 vCPUs (AMD EPYC, Intel Xeon).", "r²SCAN relaxation of a wire, in VASP (109 atoms): 5,884 s on 32 vCPUs (Intel Xeon).", "r²SCAN single point of a wire, in VASP, 2 runs (109 atoms): 10,579 to 11,017 s each on 32 vCPUs (Intel Xeon).", "r²SCAN bands of a wire, in VASP (109 atoms): 25,358 s on 32 vCPUs (AMD EPYC).", "r²SCAN single point of a bulk crystal, in VASP (1 atoms): 42 s on 16 vCPUs (AMD EPYC).", "PBEsol bands of a wire, in VASP (109 atoms): 23,163 s on 32 vCPUs (Intel Xeon).", "PBEsol single point of a bulk crystal, in VASP (1 atoms): 12 s on 16 vCPUs (AMD EPYC).", "RPBE bands of a wire, in VASP (109 atoms): 13,899 s on 32 vCPUs (AMD EPYC).", "RPBE single point of a bulk crystal, in VASP (1 atoms): 36 s on 16 vCPUs (Intel Xeon)."]}